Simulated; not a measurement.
{"formula": "PbS", "space_group": "Fm-3m", "property": "vacancy", "of": {"defect": "Pb vacancy", "charge": 0}, "method": {"name": "r²SCAN+rVV10 supercell, relaxed in a fixed cell", "program": "dft", "known_error": "In 25 pure metals the vacancy's energy was 0.3 eV from the measured one on average and up to 1.1 eV off, and five vacancies other than O's in compounds with a gap were 0.2 to 1.1 eV too low; no alloy or metallic compound was checked, and of magnetic compounds only two oxides, whose O vacancies were 0.3 and 0.9 eV too high."}, "notes": ["It is in a supercell of 64 atoms that repeats every 11.9 Å.", "In the compound the chemical potential of Pb is at most its element's, and wherever it is lower, the vacancy costs less by as much.", "This functional tends to spread holes that may really be localised, with a distortion and a deep level, and no starting structure was made to localise a single one.", "Only the neutral defect was calculated, though in a crystal with a gap a charged one may cost less.", "The values leave out spin–orbit coupling.", "The remaining notes are on the crystal's structure and ground state.", "The ground state's two gaps alone don't show whether spin–orbit coupling has inverted the bands.", "Without spin–orbit coupling, the gap in r²SCAN+rVV10 of a compound of Pb, Bi or Po can be far wider than the real one, as it is in PbTe and Bi₂Te₃.", "With spin–orbit coupling a gap in r²SCAN+rVV10 is usually too narrow, unless the bands are inverted, so it needn't be nearer the real one than the gap without."], "caution": "Some of these results are doubtful; see the notes after them.", "structure": {"cell": {"a": 5.941}, "sites": [["Pb", "4a", 0, 0, 0], ["S", "4b", 0.5, 0.5, 0.5]], "relaxed_in": "r²SCAN+rVV10", "starting_structure": "a measured one from the Crystallography Open Database"}, "values": {"formation_energy_with_its_atom_put_in_its_element_eV": 1.93, "the_same_with_no_atom_moved_eV": 2.4, "element_as": "fcc Pb (space group Fm-3m)", "change_of_net_moment_muB": 0.0}, "ground_state": {"method": "r²SCAN+rVV10", "program": "dft", "energy_above_hull_meV_per_atom": 0, "magnetic_order": "none"}, "notes_on_the_results": {"notes": ["Relaxing moves the nearest atoms: 6 S by 0.06 Å outwards.", "The crystal's gap in r²SCAN+rVV10 is 0.58 eV, and the vacancy leaves 2.0 holes in the valence band or near it. Electrons or holes crowd the band of so small a cell, and an estimate of that, 0.77 eV, has been taken off the energy. Even so, the vacancy's energy can lie 0.5 eV from a lone one's.", "A learned potential (PET-OMat) gave DFT its first guess, and found no other low minimum by pushing the atoms around this vacancy. A further starting structure for DFT had a new bond between two of the vacancy's anions. That gave no clearly lower form. Also relaxed: the same site from a starting structure with bonded anions, 0.92 eV higher (its largest move is S's 1.08 Å and its shortest new contact is S–S at 2.10 Å)."]}, "run_times": {"this_property": ["The learned potential PET-OMat, relaxations of a supercell with a vacancy (63 atoms, 1 defect position): 24 s on 16 vCPUs (AMD EPYC).", "r²SCAN+rVV10 relaxation in a fixed cell (63 atoms, 2×2×2 k-mesh, 3 steps): 3 s on one H100 GPU.", "r²SCAN+rVV10 relaxation in a fixed cell, 2 runs (2×2×2 k-mesh): 31 s (64 atoms, 4 steps) and 46 s (63 atoms, 7 steps) on 16 vCPUs (AMD EPYC).", "r²SCAN+rVV10 single point, 6 runs: from 3 s (2 atoms, 256 k-points) to 89 s (63 atoms, 2×2×2 k-mesh, spin-polarised) on 4 vCPUs, summing to 4.1 min.", "r²SCAN+rVV10 single point, 2 runs (63 atoms, 2×2×2 k-mesh, spin-polarised): 38 to 45 s each on 16 vCPUs (AMD EPYC).", "Together these used 65 vCPU-minutes and 3 s of an H100.", "Its runs, timed or not, include those on the perfect crystal, but not any shared ones behind its element's energy."]}}